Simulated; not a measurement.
{"formula": "BaCuZn2F8", "space_group": "P-1", "property": "infrared spectrum", "method": {"name": "r²SCAN, from the harmonic vibrations at Γ and the Born charges, with those charges from Berry phases, and with the electronic permittivity in HSE06", "program": "dft", "known_error": "In our tests of r²SCAN on 200 measured infrared and Raman lines of 41 crystals, half of the frequencies were within 1.6% and nine in ten within 7%, soft ones worst, but no intensity was compared with a measurement; none of those tests was on a magnet."}, "notes": ["In our tests HSE06's electronic permittivity was 5% below the measured one in MnO, and 7 to 25% below PBEsol+U's in four oxides.", "By symmetry, the optical modes are 15Ag, seen in Raman spectra alone; and 18Au, seen in infrared spectra alone.", "Only a few kinds of bond are examined in naming a mode's motion, so it may also stretch others.", "The lines are at their harmonic, transverse frequencies. Stability away from Γ wasn't calculated. Intensities are areas, averaged over directions and for a mole of the formula as it's written. A relative one has the largest as 100, and is null where symmetry forbids the line. Only the main shares of the kinetic energy are given.", "The remaining notes are on the crystal's structure and ground state.", "r²SCAN can choose the wrong magnetic order, or give one to a crystal that really has none."], "caution": "The crystal's structure or ground state is in some doubt; see the notes after the results.", "values": {"infrared_active_lines": 18, "strongest_line_cm-1": 418, "its_intensity_km_per_mol": 452, "total_intensity_km_per_mol": 2435, "highest_polar_longitudinal_frequency_cm-1": 537, "lines": [{"frequency_cm-1": 58, "symmetry": "Au", "relative_intensity": 2, "raman_active": false, "kinetic_energy": "Ba 48%, F 29%, Cu 16%"}, {"frequency_cm-1": 82, "symmetry": "Au", "relative_intensity": 9, "raman_active": false, "kinetic_energy": "Ba 66%"}, {"frequency_cm-1": 90, "symmetry": "Ag", "relative_intensity": null, "raman_active": true, "kinetic_energy": "F 52%, Zn 48%"}, {"frequency_cm-1": 96, "symmetry": "Ag", "relative_intensity": null, "raman_active": true, "kinetic_energy": "F 58%, Zn 42%"}, {"frequency_cm-1": 114, "symmetry": "Au", "relative_intensity": 3, "raman_active": false, "kinetic_energy": "Zn 32%, F 30%, Ba 27%"}, {"frequency_cm-1": 119, "symmetry": "Au", "relative_intensity": 10, "raman_active": false, "kinetic_energy": "F 86%"}, {"frequency_cm-1": 137, "symmetry": "Ag", "relative_intensity": null, "raman_active": true, "kinetic_energy": "Zn 63%, F 37%"}, {"frequency_cm-1": 142, "symmetry": "Au", "relative_intensity": 18, "raman_active": false, "kinetic_energy": "Zn 35%, F 34%, Ba 22%"}, {"frequency_cm-1": 145, "symmetry": "Au", "relative_intensity": 28, "raman_active": false, "kinetic_energy": "Cu 62%, F 34%"}, {"frequency_cm-1": 152, "symmetry": "Ag", "relative_intensity": null, "raman_active": true, "kinetic_energy": "F 89%"}, {"frequency_cm-1": 170, "symmetry": "Au", "relative_intensity": 18, "raman_active": false, "kinetic_energy": "F 43%, Cu 33%, Ba 17%"}, {"frequency_cm-1": 170, "symmetry": "Ag", "relative_intensity": null, "raman_active": true, "kinetic_energy": "F 80%, Zn 20%"}, {"frequency_cm-1": 182, "symmetry": "Ag", "relative_intensity": null, "raman_active": true, "kinetic_energy": "F 62%, Zn 38%"}, {"frequency_cm-1": 187, "symmetry": "Au", "relative_intensity": 30, "raman_active": false, "kinetic_energy": "F 73%, Ba 17%"}, {"frequency_cm-1": 198, "symmetry": "Au", "relative_intensity": 36, "raman_active": false, "kinetic_energy": "F 83%"}, {"frequency_cm-1": 222, "symmetry": "Au", "relative_intensity": 51, "raman_active": false, "kinetic_energy": "F 63%, Zn 34%"}, {"frequency_cm-1": 237, "symmetry": "Ag", "relative_intensity": null, "raman_active": true, "kinetic_energy": "F 81%, Zn 19%"}, {"frequency_cm-1": 240, "symmetry": "Ag", "relative_intensity": null, "raman_active": true, "kinetic_energy": "F 95%"}, {"frequency_cm-1": 245, "symmetry": "Au", "relative_intensity": 17, "raman_active": false, "kinetic_energy": "F 51%, Cu 26%, Zn 21%"}, {"frequency_cm-1": 264, "symmetry": "Ag", "relative_intensity": null, "raman_active": true, "kinetic_energy": "F 99%"}, {"frequency_cm-1": 299, "symmetry": "Ag", "relative_intensity": null, "raman_active": true, "kinetic_energy": "F 98%", "motion": "stretches Zn–F"}, {"frequency_cm-1": 314, "symmetry": "Au", "relative_intensity": 24, "raman_active": false, "kinetic_energy": "F 85%"}, {"frequency_cm-1": 320, "symmetry": "Ag", "relative_intensity": null, "raman_active": true, "kinetic_energy": "F 91%", "motion": "stretches Zn–F"}, {"frequency_cm-1": 326, "symmetry": "Au", "relative_intensity": 8, "raman_active": false, "kinetic_energy": "F 94%", "motion": "stretches Zn–F"}, {"frequency_cm-1": 330, "symmetry": "Au", "relative_intensity": 67, "raman_active": false, "kinetic_energy": "F 68%, Cu 30%"}, {"frequency_cm-1": 376, "symmetry": "Ag", "relative_intensity": null, "raman_active": true, "kinetic_energy": "F 87%", "motion": "stretches Zn–F"}, {"frequency_cm-1": 390, "symmetry": "Au", "relative_intensity": 18, "raman_active": false, "kinetic_energy": "F 80%, Zn 16%", "motion": "stretches Zn–F"}, {"frequency_cm-1": 397, "symmetry": "Ag", "relative_intensity": null, "raman_active": true, "kinetic_energy": "F 98%"}, {"frequency_cm-1": 418, "symmetry": "Au", "relative_intensity": 100, "raman_active": false, "kinetic_energy": "F 71%, Zn 27%", "motion": "stretches Zn–F"}, {"frequency_cm-1": 430, "symmetry": "Au", "relative_intensity": 76, "raman_active": false, "kinetic_energy": "F 85%", "motion": "stretches Zn–F and Cu–F"}, {"frequency_cm-1": 475, "symmetry": "Ag", "relative_intensity": null, "raman_active": true, "kinetic_energy": "F 72%, Zn 28%", "motion": "stretches Zn–F"}, {"frequency_cm-1": 495, "symmetry": "Ag", "relative_intensity": null, "raman_active": true, "kinetic_energy": "F 99%", "motion": "stretches Zn–F and Cu–F"}, {"frequency_cm-1": 497, "symmetry": "Au", "relative_intensity": 23, "raman_active": false, "kinetic_energy": "F 83%, Cu 16%", "motion": "stretches Cu–F and Zn–F"}]}, "structure": {"cell": {"a": 4.589, "b": 5.078, "c": 7.572, "alpha": 85, "beta": 90.75, "gamma": 83.06}, "sites": [["Ba", "1a", 0, 0, 0], ["Cu", "1b", 0, 0, 0.5], ["Zn", "2i", 0.4651, 0.4556, 0.6868], ["F", "2i", 0.1333, 0.772, 0.324], ["F", "2i", 0.1554, 0.7554, 0.71], ["F", "2i", 0.3542, 0.2827, 0.4782], ["F", "2i", 0.4368, 0.2729, 0.9164]], "relaxed_in": "r²SCAN", "starting_structure": "a calculated one from the Alexandria database"}, "ground_state": {"method": "r²SCAN", "program": "dft", "energy_above_hull_meV_per_atom": 102, "magnetic_order": "ferromagnetic", "kind_of_order_is_decided_in_this_method": false}, "notes_on_the_results": {"notes": ["The Born charges, as means over directions and each element's atoms, are 2.67 for Ba, 2.06 for Cu, 2.12 for Zn and −1.12 for F. A line's dipole needn't follow from the mean Born charges, since their principal values run from 2.14 to 3.19 for Ba, from 1.68 to 2.43 for Zn and from −1.53 to −0.66 for F.", "The remaining notes are on the crystal's structure and ground state.", "The magnetic order is undecided, since the lowest states are too close to rank with confidence.", "Without a U, the gap in r²SCAN of a compound with moments on an open d shell can be several times too narrow."]}, "run_times": {"this_property": ["r²SCAN finite-difference Γ-point phonons with their ground state (12 atoms, 126 k-points, spin-polarised): 11 min on 16 vCPUs (Intel Xeon).", "r²SCAN single point with Berry-phase polarisation, 37 runs (12 atoms, 320 k-points, spin-polarised): 16 to 79 s each on 16 vCPUs, summing to 24 min.", "HSE06 single point (12 atoms, 60 k-points, spin-polarised): 49 s on 16 vCPUs (Intel Xeon).", "HSE06 DFPT permittivity and Born charges with their ground state (12 atoms, 60 k-points, further k-points of its own for the field's response, spin-polarised): 6.5 min on 32 vCPUs (Intel Xeon).", "Together these used 13 vCPU-hours."]}}